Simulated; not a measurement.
{"formula": "Ca3In2Ga4", "space_group": "C2/m", "property": "optical response and colour of a metal", "method": {"name": "r²SCAN", "program": "dft", "known_error": "In our tests on 21 metals, its reflectance near 633 nm missed the measured one by 4 percentage points in the median, but by 19 to 28 in copper, TiN and AuAl₂, and in an earlier test by 38 in VN."}, "notes": ["The spectrum is that of independent particles, without local fields or spin–orbit coupling. The free electrons' damping isn't calculated, but taken as 0.1 eV. The transitions between bands are smeared by 0.1 eV, and their lifetimes, which would smooth peaks and dips, are left out.", "A reflectance is a flat surface's at normal incidence, and the colour is that of its mirror reflection in daylight. They and ε are means over polarisations. The film is free-standing and has that mean ε, and the sunlight is AM1.5G. The sphere is far smaller than the wavelength, and a value for a range is a mean over photon energy.", "The lowest plasmon is taken as the first energy at which ε₁ rises through zero with an ε₂ under 2, or under 5 if that zero is sharp. The strongest peak of energy loss can lie far higher. Over 8 eV ε₁ often grazes zero, so the plasmon can be many eV wide, and another zero could have counted. Its energy hasn't been tested against measurement."], "caution": "The crystal's structure or ground state is in some doubt; see the notes after the results.", "structure": {"cell": {"a": 11.184, "b": 4.496, "c": 8.947, "beta": 107.75}, "sites": [["Ca", "2a", 0, 0, 0], ["Ca", "4i", 0.3636, 0, 0.3143], ["In", "4i", 0.3431, 0, 0.6859], ["Ga", "4i", 0.0906, 0, 0.4369], ["Ga", "4i", 0.2861, 0, 0.9601]], "relaxed_in": "r²SCAN", "starting_structure": "a calculated one from the Alexandria database"}, "values": {"unscreened_plasma_energy_of_free_electrons_eV": 3.37, "least_unscreened_plasma_energy_over_polarisations_eV": 2.45, "polarisation_of_plasmon_and_onset": "in the direction in which the crystal conducts best", "lowest_plasmon_eV": 12.4, "interband_onset_eV": null, "reflectance_percent": {"450 nm": 59, "550 nm": 59, "633 nm": 59, "650 nm": 59}, "permittivity_at_633_nm": {"ε1": 1.0, "ε2": 28}, "interband_ε2": {"0.5 eV": 34, "0.75 eV": 22, "1 eV": 19, "1.25 eV": 24, "1.5 eV": 26, "2 eV": 27, "3 eV": 16, "5 eV": 5.1}, "colour_CIELAB": {"L*": 81, "a*": 0, "b*": 0, "C*": 0}, "sunlight_absorbed_by_an_opaque_piece_percent": 43, "daylight_through_a_10_nm_film_percent": 18, "width_of_hyperbolic_range_eV": 0.0, "absorption_of_a_small_sphere_in_water_um2_per_um3": {"400 to 700 nm": 13, "700 to 1350 nm": 4.2}, "mean_interband_ε2_from_800_to_2500_nm": 23}, "ground_state": {"method": "r²SCAN", "program": "dft", "energy_above_hull_meV_per_atom": 69, "magnetic_order": "none"}, "notes_on_the_results": {"notes": ["The free electrons' plasma energy is 3.37 eV (3.9 along b, 3.5 along a and 2.5 perpendicular to the ab plane). The plasmon is given for light polarised in the direction in which the crystal conducts best. That polarisation's ε₁ first rises through zero at 0.93 eV, but with an ε₂ of 17 that is too damped to count as a plasmon. The lowest zero that is sharp, or has little loss, is the plasmon at 12.40 eV.", "Up to 8 eV, the mean ε₂ of the transitions between bands has a local peak of 31 at 1.8 eV. For light polarised in the direction in which the crystal conducts best, the ε₂ of the transitions between bands is already over 1 at 0.3 eV, the lowest energy that is looked at, so no onset is given. A clear window, in which it stays under 1 just above the plasmon, is looked for only where the plasmon lies under 5 eV.", "At 633 nm, by axis, ε is −7.0 + 30i at 49° from a, 3.4 + 25i at 31° from c and 6.7 + 30i along b. Depending on the polarisation, the reflectance runs from 55 to 64%, a contrast of 9 points.", "The absorption of a small sphere of it in water has no strong, clear peak between 0.5 and 5 eV, but rises to 98 μm² per μm³ by 5 eV. The sphere's plasmon needs ε₁ near −3.5 and a small ε₂.", "From 1.83 eV to 2.49 eV, ε₁ is negative for one polarisation and positive for another, and that is the widest of several such stretches. But to count as hyperbolic it has to be larger in size than ε₂ in both, and no such range is 0.05 eV wide. Within that stretch it comes nearest at 1.96 eV, where ε is −7.1 + 30i at 49° from a and 6.7 + 30i along b.", "The remaining notes are on the crystal's structure and ground state.", "Another structure of this formula, one from the Materials Project in space group P3m1, lies 34 meV per atom below the crystal."]}, "run_times": {"this_property": ["r²SCAN single point with independent-particle optics (9 atoms, 288 k-points, 144-point k-mesh for the optics, 131 bands, k·p interpolation between the k-points): 2.2 min on 4 vCPUs (Intel Xeon)."]}}